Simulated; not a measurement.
{"formula": "CuBe2GaSe4", "space_group": "I-42m", "property": "surface energy and band edges", "of": {"face": "(1 0 1)", "termination": "half a plane of Cu, with Se at 0.54 Å beneath it as cut"}, "method": {"name": "r²SCAN on a slab, with HSE06 for the band edges that are marked so", "program": "dft", "known_error": "In our tests on ten faces, ionisation energies were on average 0.4 eV off in HSE06 and 0.8 in r²SCAN, and up to 1.1 and 1.7 too low (MgO), and seven faces' affinities 0.3 and 0.4 eV off on average, and up to 0.9 and 1.2; the surface energy is untested."}, "notes": ["The cut leaves half of one plane on each side, and a face that ends in a whole plane can have very different values.", "The cut breaks 6.2 Be–Se (2.26 Å) and 6.2 Cu–Se (2.38 Å) bonds per nm², for the two new faces together.", "The slab is bare and stoichiometric. A learned potential (PET-OMat) chose its cut and starting positions, from which r²SCAN relaxed it, with its middle held. A reconstruction may have been missed.", "The remaining notes are on the crystal's structure and ground state.", "r²SCAN puts Cu's and Ag's filled d levels too high, so such a compound's gap is typically 0.6 to 1.1 eV too narrow, and can close."], "values": {"surface_energy_J_per_m2": 0.59, "ionisation_energy_eV": 5.31, "electron_affinity_eV": 3.31, "ionisation_energy_hse06_eV": 5.8, "electron_affinity_hse06_eV": 3.02, "gap_at_face_eV": 2.0, "tensile_surface_stress_averaged_over_directions_N_per_m": -0.1, "outer_atoms_move_out_from_slab_middle_A": {"Cu": -0.71}}, "structure": {"cell": {"a": 5.37, "c": 10.769}, "sites": [["Cu", "2a", 0, 0, 0], ["Be", "4d", 0, 0.5, 0.25], ["Ga", "2b", 0, 0, 0.5], ["Se", "8i", 0.248, 0.248, 0.1355]], "relaxed_in": "r²SCAN", "starting_structure": "a calculated one, made by putting other elements into a structure from the Materials Project or the Crystallography Open Database and relaxing it with the learned potential PET-OMat", "slab": {"atoms": 80, "thickness_A": 24.0, "surface_cell": {"a": 5.37, "b": 12.03, "gamma": 90.0}}}, "ground_state": {"method": "r²SCAN", "program": "dft", "energy_above_hull_meV_per_atom": 26, "magnetic_order": "none"}, "run_times": {"this_property": ["The learned potential PET-OMat, first guess at the structure, which DFT may not use (8 atoms): 11 s on 4 vCPUs (AMD EPYC).", "The learned potential PET-OMat, screening and relaxations of candidate slabs, 3 runs (at most 128 atoms): from 72 s (1 face) to 4.8 min (13 faces) on 16 vCPUs (AMD EPYC), summing to 7.5 min.", "r²SCAN single point, 4 runs (cell with vacuum): from 21 s (40 atoms, 16 k-points) to 75 s (80 atoms, 8 k-points) on 16 vCPUs (AMD EPYC), summing to 2.4 min.", "r²SCAN single point, 7 runs: from 9 s (8 atoms, 80 k-points) to 48 s (32 atoms, 16 k-points, cell with vacuum) on 4 vCPUs (AMD EPYC), summing to 3.1 min.", "r²SCAN single point, 2 runs: 7 s (8 atoms, 112 k-points) and 42 s (24 atoms, 16 k-points, cell with vacuum) on 4 vCPUs.", "r²SCAN relaxation in a fixed cell (24 atoms, 9 k-points, cell with vacuum, 6 steps): 63 s on 4 vCPUs (Intel Xeon Platinum 8488C).", "r²SCAN relaxation in a fixed cell, 5 runs (cell with vacuum): from 15 s (24 atoms, 9 k-points, 5 steps) to 58 s (80 atoms, 6 k-points, 4 steps) on 16 vCPUs (AMD EPYC), summing to 2.4 min.", "r²SCAN single point with band energies, 3 runs (cell with vacuum): from 37 s (32 atoms, 16 k-points, bands at 28 k-points) to 2.9 min (80 atoms, 8 k-points, bands at 18 k-points) on 16 vCPUs (AMD EPYC), summing to 4.1 min.", "r²SCAN single point with band energies (8 atoms, 75 k-points, bands at 1 k-point): 7 s on 4 vCPUs (AMD EPYC).", "HSE06 single point with band energies (8 atoms, 75 k-points, bands at 3 k-points): 24 s on 16 vCPUs (AMD EPYC).", "HSE06 single point, 3 runs (cell with vacuum): from 29 s (24 atoms, 4 k-points) to 93 s (48 atoms, 3 k-points) on 16 vCPUs (AMD EPYC), summing to 2.8 min.", "Together these used 5.6 vCPU-hours.", "These runs were for 3 cuts of its faces together."]}}